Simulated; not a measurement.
{"formula": "Y4Zr3O12", "space_group": "P-1", "property": "point defect", "of": {"defect": "interstitial O"}, "method": {"name": "r²SCAN supercell at one k-point, searched from several starting structures in PBEsol, corrected for its size, and set against HSE06's band edges", "program": "VASP 6.6.1, with our DFT code for the band edges and the permittivity, and pydefect 0.10.1 for the correction", "known_error": "This sort of defect wasn't checked systematically, but donors' levels deeper than 0.1 eV were 0.4 eV from measured ones on average, and anion vacancies' 0.6 eV; formation energies were 0.5 eV off for Schottky and Frenkel pairs, nearly all in halides, and a like calculation of neutral oxygen vacancies was 0.8 eV off."}, "notes": ["Charges from +2 to −2 were calculated, in a supercell of 76 atoms whose images lie 9.7 Å apart. There, at one mean-value k-point, away from Γ, VASP relaxed 16 defect structures with PBEsol, and then, with r²SCAN, the best at each charge that the defect held. A relaxation stops, often at its first step in the second functional, once it is predicted to gain under 4 meV more in the first or 8 meV in the second, and that gain is counted. One that runs out of steps may have up to 50 meV left. The size correction (after Kumagai and Oba) uses a static permittivity of 17 to 22 by axis.", "The remaining notes are on the crystal's structure and ground state.", "The gap in r²SCAN is typically 20 to 30% too narrow, by our tests."], "caution": "Some of these results are doubtful; see the notes after them.", "structure": {"cell": {"a": 6.318, "b": 6.37, "c": 6.552, "alpha": 99.88, "beta": 98.48, "gamma": 99.61}, "sites": [["Y", "2i", 0.3027, 0.1345, 0.6097], ["Y", "2i", 0.3871, 0.6996, 0.8659], ["Zr", "1a", 0, 0, 0], ["Zr", "2i", 0.1518, 0.6025, 0.3301], ["O", "2i", 0.0224, 0.6788, 0.8823], ["O", "2i", 0.0787, 0.9126, 0.3046], ["O", "2i", 0.1716, 0.4303, 0.5746], ["O", "2i", 0.3138, 0.0662, 0.9406], ["O", "2i", 0.4114, 0.8115, 0.5657], ["O", "2i", 0.4137, 0.5837, 0.1795]], "relaxed_in": "r²SCAN", "starting_structure": "a calculated one from the Materials Project"}, "values": {"host_band_gap_eV": 5.83, "stable_charges": [2, 1, 0, -2], "transition_levels": [{"charges": "+2/+1", "above_valence_band_eV": 0.27, "below_conduction_band_eV": 5.56}, {"charges": "+1/0", "above_valence_band_eV": 0.94, "below_conduction_band_eV": 4.89}, {"charges": "0/-2", "above_valence_band_eV": 1.95, "below_conduction_band_eV": 3.87}], "formation_energy_with_fermi_level_at_valence_band_top_eV": {"+2": 0.67, "+1": 0.94, "0": 1.87, "-1": 4.44, "-2": 5.78}, "formation_energy_with_fermi_level_in_mid_gap_eV": -0.05, "growth_for_these_energies": {"favours_the_defect": "most", "chemical_potentials_from_elements_at_0_K_eV": {"O": -1.1}, "in_equilibrium_with": ["O₂ gas at 1000 K and 1 bar"]}, "opposite_growth": {"chemical_potentials_from_elements_at_0_K_eV": {"O": -5.63}, "in_equilibrium_with": ["solid Y₂O₃ from the Materials Project", "solid ZrO (structure by analogy)"], "adds_to_formation_energy_eV": 4.53}, "unpaired_electrons": {"+2": 0, "+1": 1, "0": 0, "-2": 0}, "capture_of_a_carrier": {"charge_before": 1, "captures": "electron", "zero_phonon_line_eV": 4.89, "relaxation_energy_eV": 1.09, "mean_phonon_energy_meV": 57, "huang_rhys_factor": 19.2, "classical_barrier_to_nonradiative_capture_eV": 3.33, "emission_peak_if_radiative_eV": 3.8, "emission_width_at_300_K_eV": 0.65}}, "ground_state": {"method": "r²SCAN", "program": "our DFT code", "energy_above_hull_meV_per_atom": 0, "magnetic_order": "none"}, "notes_on_the_results": {"notes": ["Aligned by the mean electrostatic potential, HSE06's valence-band top lies 0.75 eV below r²SCAN's, and its conduction-band bottom 0.37 eV above r²SCAN's, whose gap is 4.70 eV with the supercell's settings. Unless it is said below, a deep level stays put while those edges move, so its depth changes by that edge's shift.", "The level (0/−2) takes more than one electron at once (negative U), and there the charge −1 lies 0.61 eV higher.", "At a charge of −2, it has 2 Zr at 2.09 to 2.12 Å, 2 Y at 2.29 to 2.36 Å and 3 O at 2.52 Å. At a charge of 0, it has 1 O at 1.52 Å. At a charge of +1, with one unpaired electron and 80% of the atoms' spin on three O, it has 1 O at 1.45 Å. At a charge of +2, it has 1 O at 1.42 Å.", "From its element at 0 K, whatever else that would form, it costs 1.10 eV less.", "At a charge of +1 the defect can capture an electron from the conduction-band bottom, which frees 4.89 eV. The atoms then move, by 2.2 amu^½ Å in mass-weighted distance, and give 1.09 eV to phonons, so the emission peaks at 3.80 eV. Of that relaxation, 0.34 eV is the correction for the cell's size, mostly for the ions' polarisation beyond it. The motion and its forces are only those within the cell. By the forces that set off that motion, the phonons' mean energy is 57 meV, and so the Huang–Rhys factor is 19. That makes the band 0.58 eV wide at half its height in the cold, and 0.65 eV at 300 K. The two states' parabolas cross 3.3 eV up, which is the classical barrier to capture without light. Any error in HSE06's gap passes into these energies. Stiff modes rule the phonons' mean energy, so the Huang–Rhys factor is a lower bound. The electron is taken from its band's edge, though by this method it first traps itself in this crystal, by 0.49 eV, which would lower the zero-phonon line by as much. In our tests in GaN, this method's emission peaks were 0.15 to 0.9 eV too low.", "That near the valence-band top, and at so high a charge, (+2/+1) may not lie in the gap at all, given the error of the correction for the cell's size.", "O₂ is taken as no richer than at 1000 K and 1 bar, and all else is at 0 K. With the Fermi level less than 2.94 eV below the conduction-band bottom its energy is below zero, so it would form until it had pushed the Fermi level back.", "The level (+2/+1) lies inside r²SCAN's own valence band, and would leave the gap if it moved with that edge to HSE06's. By this method, the last hole at a charge of +2 is bound hardly more deeply, if at all, than one that traps itself in the perfect crystal, which gains 0.74 eV with its self-interaction avoided. So it may belong or pass to the host, and that charge may not be stable. Each charge's spin was chosen at a k-point that splits degenerate levels, and in PBEsol unless another came close there, so a higher one may be the true one. Only its likeliest places were calculated, so a lower one may have been missed. Only the nearest neighbours are listed, so longer bonds may be left out. HSE06 often makes so wide a gap too narrow, by a few tenths of an eV or, in the widest, by over 2 eV, so levels may lie further from one edge or both than is given, and one just inside the true gap may be missed. The edges' error also passes into the formation energies of charged states, and of those with a shallow or localised carrier."]}, "run_times": {"this_property": ["Our DFT code, r²SCAN single point (19 atoms, 48 k-points): 14 s on 4 vCPUs (Intel Xeon).", "Our DFT code, HSE06 single point with band energies (19 atoms, 3×3×3 k-mesh, bands at 8 k-points): 1.9 min on 16 vCPUs (Intel Xeon).", "Our DFT code, r²SCAN single point with band energies (19 atoms, 100 k-points, bands at 4 k-points): 33 s on 4 vCPUs (Intel Xeon Platinum 8488C).", "Our DFT code, r²SCAN DFPT Γ-point phonons, permittivity and Born charges with their ground state (19 atoms, 48 k-points, further k-points of its own for the field's response): 32 s on 16 vCPUs (AMD EPYC).", "pydefect, finite-size charge corrections, 16 runs: 2 to 3 s each on 4 vCPUs (AMD EPYC), summing to 39 s.", "Its runs, timed or not, include those on the perfect crystal, and any on an element, but not those behind its hull of competing phases."]}}